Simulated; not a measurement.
{"formula": "RbNaScCl5", "space_group": "C2/c", "property": "effective masses", "method": {"name": "r²SCAN+rVV10 without spin–orbit coupling or phonons, as the bare bands' conductivity masses, averaged over each edge's carriers at 300 K", "program": "The DFT code and BoltzTraP2 26.3.1"}, "notes": ["A carrier's mass is the harmonic mean over directions.", "The distance to the next band is the least at one k-point, among the states within 0.1 eV of the edge.", "Values are capped at 50 mₑ. A heavier mass is only rough, and the interpolation's noise can make it far too light.", "Coordinates of k are in the reciprocal axes of the conventional cell.", "The remaining notes are on the crystal's structure and ground state.", "The gap of a halide in r²SCAN+rVV10 is typically 25 to 35% too narrow, by our tests."], "caution": "Some of these results are doubtful; see the notes after them.", "structure": {"cell": {"a": 8.116, "b": 12.281, "c": 9.444, "beta": 104.97}, "sites": [["Rb", "4e", 0, 0.3441, 0.25], ["Na", "4e", 0, 0.6713, 0.25], ["Sc", "4a", 0, 0, 0], ["Cl", "4e", 0, 0.0716, 0.25], ["Cl", "8f", 0.0992, 0.1836, 0.5867], ["Cl", "8f", 0.1977, 0.444, 0.9663]], "relaxed_in": "r²SCAN+rVV10", "starting_structure": "a calculated one from the Alexandria database"}, "values": {"electron_mass_mₑ": 3.4, "electron_masses_by_direction_mₑ": {"along c": 1.3, "normal to the bc plane": 15, "along b": "over 50"}, "electron_density_of_states_mass_mₑ": 5.1, "effective_density_of_conduction_states_at_300_K_per_cm3": 2.9e+20, "conduction_bottom_at": "Γ", "distance_to_the_next_conduction_band_eV": 0.07, "hole_mass_mₑ": 5.3, "hole_masses_by_direction_mₑ": {"along b": 3.4, "at 10° from a": 4.2, "at 10° from the normal to the ab plane": 24}, "hole_density_of_states_mass_mₑ": 8.3, "effective_density_of_valence_states_at_300_K_per_cm3": 6e+20, "valence_top_at": "zone-boundary point k = (0.5, 0.5, −0.5)", "distance_to_the_next_valence_band_eV": 0.01}, "ground_state": {"method": "r²SCAN+rVV10", "program": "dft", "energy_above_hull_meV_per_atom": 58, "magnetic_order": "none"}, "notes_on_the_results": {"notes": ["Electrons, whose edge lies at Γ: 1.26 mₑ along c, 14.6 normal to the bc plane and 53 along b, with a harmonic mean of 3.42. Their density-of-states mass, with all bands and valleys, is 5.11 mₑ. At the edge's own wavevector, the next band lies 0.13 eV higher. Among the states within 0.1 eV of the edge, that vertical distance falls to about 0.07 eV."], "on_the_method": {"known_error": "We have no test on bands as narrow as its electrons' and holes', whose masses depend strongly on the functional, and whose real carriers often hop as small polarons."}}, "run_times": {"this_property": ["r²SCAN+rVV10 single point with band energies, 5 runs (16 atoms, 3×3×3 k-mesh): from 8 s (bands at 39 k-points) to 32 s (bands at 320 k-points) on 16 vCPUs, summing to 94 s.", "BoltzTraP2, band interpolation and Boltzmann transport (16 atoms, 14 bands, 522 irreducible k-points): 5 s on 4 vCPUs (AMD EPYC).", "Together these used 25 vCPU-minutes."]}}